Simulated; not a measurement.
{"formula": "C5H8F4N2O", "space_group": "C2/c", "property": "band gap", "method": {"name": "HSE06, without phonons or spin–orbit coupling, but for the values that name the coupling", "program": "dft", "known_error": "In our tests on crystals of molecules or rare-gas atoms, HSE06's gap was 2 to 4.6 eV narrower than our G₀W₀'s and 3.8 narrower than one measured band gap, though 0.3 above one edge of absorption."}, "notes": ["HSE06's band edges were sought on its k-mesh, at points where the ground state's bands lie at or near their edges, and where its own levels pointed to a narrower gap. So a place that symmetry doesn't fix is usually taken from those bands, and is only rough.", "Coordinates of k are in the reciprocal axes of the conventional cell."], "values": {"band_gap_eV": 6.41, "gap_type": "indirect, but nearly direct", "valence_top_at": "zone-boundary point k = (0, 1, 0)", "conduction_bottom_at": "near k = (0.67, 0, 0.33)", "least_direct_gap_eV": 6.42, "least_direct_gap_at": "zone-boundary point k = (0, 1, 0)", "band_gap_with_spin_orbit_eV": 6.41}, "structure": {"cell": {"a": 9.994, "b": 10.467, "c": 6.734, "beta": 106.48}, "sites": [["C", "4e", 0, 0.1902, 0.25], ["C", "8f", 0.0094, 0.2697, 0.0651], ["C", "8f", 0.1075, 0.081, 0.3132], ["H", "8f", 0.0332, 0.2095, 0.9469], ["H", "8f", 0.0876, 0.3219, 0.5025], ["H", "8f", 0.1607, 0.0755, 0.4787], ["H", "8f", 0.1832, 0.0752, 0.2241], ["O", "4e", 0, 0.9843, 0.25], ["N", "8f", 0.1136, 0.3709, 0.1316], ["F", "8f", 0.1197, 0.4283, 0.945], ["F", "8f", 0.2442, 0.3049, 0.1934]], "relaxed_in": "r²SCAN+rVV10", "starting_structure": "a measured one from the Crystallography Open Database"}, "ground_state": {"method": "r²SCAN+rVV10", "program": "dft", "energy_above_hull_meV_per_atom": 716, "band_gap_eV": 4.83, "magnetic_order": "none"}, "notes_on_the_results": {"notes": ["Spin–orbit coupling doesn't change the gap in r²SCAN on this structure, and so is taken not to change HSE06's.", "The remaining notes are on the crystal's structure and ground state.", "Its volume ends 7% smaller than in the measured structure from which it began. The calculation leaves out thermal and zero-point expansion."]}, "run_times": {"this_property": ["HSE06 single point with band energies (40 atoms, 18 k-points, bands at 6 k-points): 22 s on 16 vCPUs (AMD EPYC).", "r²SCAN single point (40 atoms, 36 k-points): 12 s on 4 vCPUs (AMD EPYC).", "r²SCAN single point (40 atoms, 120 k-points): 9 s on 16 vCPUs (AMD EPYC).", "r²SCAN single point with band energies, 2 runs (40 atoms, 36 k-points): 6 s (bands at 29 k-points) and 10 s (bands at 76 k-points) on 16 vCPUs (AMD EPYC).", "r²SCAN+SOC single point with band energies (40 atoms, 36 k-points, with a search for the band edges over many further k-points): 16 s on 16 vCPUs (AMD EPYC).", "Together these used 18 vCPU-minutes.", "Of these, the runs added for a study of the band edges with spin–orbit coupling (methods run: r²SCAN, r²SCAN+SOC) used 12 vCPU-minutes.", "A calculation may also rest on runs that weren't added for it."]}}